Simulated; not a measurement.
{"formula": "Sr6Bi2O11", "space_group": "P1", "property": "Seebeck coefficient against doping and temperature", "of": {"carriers": "holes"}, "method": {"name": "Boltzmann equation at a constant relaxation time, on r²SCAN's bands with spin–orbit coupling", "program": "The DFT code and BoltzTraP2 26.3.1", "known_error": "In our only tests with gaps over 1 eV in r²SCAN, on three oxides and TiCoSb, whose gaps reach 2.2 eV, it fell short of all 14 measured coefficients, typically by a third. Our checks add no k-points between the lines that a note describes, so a value can occasionally be off by several times what they show, above all where many bands cross near an edge, as in a supercell."}, "notes": ["Each mass is that of one parabolic band with as many holes and the same conductivity or Seebeck coefficient.", "While one sign of carrier conducts, the coefficient depends on how the relaxation time changes with energy, and not on its length. The second set of values has scattering in proportion to the density of states, which in doped crystals missed measurements by more, nearly always falling short, and sometimes had the wrong sign.", "The highest power factor is sought among the dopings of 10¹⁷ to 10²¹ per cm³ that give the coefficient the carriers' own sign, and leave the Fermi level within 0.5 eV of the gap.", "Doping only moves the Fermi level in the static crystal's bands, which is crude at 10²¹ per cm³. Phonon drag and polarons are left out, and whether the crystal can be so doped or so heated isn't calculated.", "The remaining notes are on the crystal's structure and ground state.", "The gap in r²SCAN is typically 20 to 30% too narrow, by our tests."], "caution": "Some of these results are doubtful; see the notes after them.", "structure": {"cell": {"a": 6.062, "b": 6.078, "c": 19.614, "alpha": 81.72, "beta": 82.38, "gamma": 60.26}, "sites": [["Sr", "1a", 0, 0, 0], ["Sr", "1a", 0.0226, 0.0851, 0.8166], ["Sr", "1a", 0.1755, 0.2592, 0.4023], ["Sr", "1a", 0.2254, 0.3612, 0.2188], ["Sr", "1a", 0.3082, 0.315, 0.0292], ["Sr", "1a", 0.3824, 0.4451, 0.6904], ["Sr", "1a", 0.4676, 0.5898, 0.5008], ["Sr", "1a", 0.5226, 0.6326, 0.3185], ["Sr", "1a", 0.6603, 0.7204, 0.9012], ["Sr", "1a", 0.6848, 0.801, 0.7186], ["Sr", "1a", 0.8238, 0.8909, 0.5278], ["Sr", "1a", 0.8713, 0.0465, 0.1902], ["Bi", "1a", 0.0212, 0.2485, 0.6094], ["Bi", "1a", 0.3383, 0.4038, 0.8598], ["Bi", "1a", 0.675, 0.6806, 0.1094], ["Bi", "1a", 0.8461, 0.9556, 0.3592], ["O", "1a", 0.0214, 0.6814, 0.1095], ["O", "1a", 0.0381, 0.526, 0.7933], ["O", "1a", 0.0817, 0.678, 0.9272], ["O", "1a", 0.0919, 0.0686, 0.295], ["O", "1a", 0.1524, 0.6894, 0.4186], ["O", "1a", 0.1639, 0.053, 0.5247], ["O", "1a", 0.1839, 0.4853, 0.5822], ["O", "1a", 0.2193, 0.1048, 0.6949], ["O", "1a", 0.231, 0.1444, 0.9131], ["O", "1a", 0.44, 0.6613, 0.8019], ["O", "1a", 0.4773, 0.8223, 0.0237], ["O", "1a", 0.5106, 0.0535, 0.1376], ["O", "1a", 0.5295, 0.212, 0.3041], ["O", "1a", 0.546, 0.5383, 0.1953], ["O", "1a", 0.5988, 0.1208, 0.7951], ["O", "1a", 0.6114, 0.8392, 0.4236], ["O", "1a", 0.6348, 0.2925, 0.9268], ["O", "1a", 0.6765, 0.5943, 0.6102], ["O", "1a", 0.7474, 0.2476, 0.4244], ["O", "1a", 0.7833, 0.0866, 0.635], ["O", "1a", 0.9076, 0.3078, 0.0813], ["O", "1a", 0.9231, 0.6827, 0.291]], "relaxed_in": "r²SCAN", "starting_structure": "a guess, made by putting other elements into another crystal's structure, and relaxing or resizing it with learned potentials"}, "values": {"net_doping_per_cm3": [1e+18, 1e+19, 1e+20, 1e+21], "seebeck_coefficient_microvolt_per_K": {"300 K": [690, 492, 297, 111], "600 K": [744, 545, 346, 144], "900 K": [773, 575, 376, 175]}, "seebeck_coefficient_with_scattering_by_density_of_states_microvolt_per_K": {"300 K": [612, 413, 218, 51], "600 K": [698, 500, 302, 106], "900 K": [740, 542, 343, 144]}, "seebeck_coefficient_by_axis_microvolt_per_K": {"best conducting": {"300 K": [674, 476, 281, 100], "600 K": [735, 536, 338, 137], "900 K": [766, 568, 369, 168]}, "second": {"300 K": [717, 519, 322, 124], "600 K": [754, 555, 356, 151], "900 K": [778, 580, 381, 179]}, "third": {"300 K": [null, null, null, null], "600 K": [null, null, null, null], "900 K": [null, null, null, null]}}, "conductivity_over_relaxation_time_1e18_per_ohm_m_s": {"300 K": [0.0058, 0.058, 0.57, 4.5], "600 K": [0.0032, 0.032, 0.31, 2.6], "900 K": [0.0019, 0.019, 0.19, 1.6]}, "conductivity_over_relaxation_time_by_axis_1e18_per_ohm_m_s": {"best conducting": {"300 K": [0.011, 0.11, 1.0, 7.5], "600 K": [0.0054, 0.054, 0.52, 4.2], "900 K": [0.0032, 0.032, 0.31, 2.6]}, "second": {"300 K": [0.0065, 0.065, 0.65, 5.9], "600 K": [0.004, 0.04, 0.4, 3.4], "900 K": [0.0026, 0.026, 0.25, 2.2]}, "third": {"300 K": [null, null, null, null], "600 K": [null, null, null, null], "900 K": [null, null, null, null]}}, "fermi_level_below_the_valence_band_top_eV": {"300 K": [-0.15, -0.09, -0.03, 0.05], "600 K": [-0.36, -0.24, -0.12, 0.01], "900 K": [-0.6, -0.42, -0.24, -0.05]}, "conductivity_mass_in_electron_masses": {"300 K": [4.8, 4.8, 5.0, 6.3], "600 K": [8.9, 8.9, 9.1, 11], "900 K": [15, 15, 15, 17]}, "seebeck_mass_in_electron_masses": {"300 K": [4.6, 4.6, 4.6, 4.1], "600 K": [3.5, 3.5, 3.4, 2.9], "900 K": [2.9, 2.9, 2.9, 2.6]}, "highest_power_factor_over_relaxation_time_1e10_W_per_m_K2_s": {"300 K": 7.1, "600 K": 6.1, "900 K": 5.1}, "doping_at_that_power_factor_per_cm3": {"300 K": 4e+20, "600 K": 5e+20, "900 K": 7e+20}, "seebeck_coefficient_at_that_power_factor_microvolt_per_K": {"300 K": 176, "600 K": 199, "900 K": 202}, "gap_of_these_bands_eV": 2.08}, "ground_state": {"method": "r²SCAN", "program": "dft", "energy_above_hull_meV_per_atom": 0, "magnetic_order": "none"}, "notes_on_the_results": {"notes": ["The bands have a gap of 2.08 eV, against a gap of 2.06 eV without spin–orbit coupling.", "The sums count the calculated bands' states within 1.2 eV of the band edges, with BoltzTraP2's limit on the Fermi function's argument (fd._FD_XMAX) set to 60. For the second set, our script finds the mean squared velocity at each energy in bins of 0.005 meV, on up to eight randomly shifted k-meshes.", "BoltzTraP2 interpolated the bands from 964 k-points that symmetry leaves distinct, and misses further points near the edges by about 1 meV. The crystal's lattice planes lie up to 19.4 Å apart, so each k-point near a band edge was put on a line of 16 across the zone, at right angles to those planes. As a check, the sums were repeated with lines of half as many, and with a Fourier series that is smoother from one line to the next, each time with other random shifts. That changes the given tables of Seebeck coefficients and conductivities by 2% or less, with a coefficient's size taken as at least 86 μV/K and at most 500. Any that it changes by over 5%, or doesn't give, is null, as is an axis's coefficient wherever its conductivity is. So is any mass or power factor that rests on one, or itself changes by over 10%, or whose best doping isn't settled.", "The values without an axis are for grains of all orientations side by side. In so low a symmetry the axes are the conductivity's principal ones, which are found anew at each doping and temperature. It can conduct under 5% as well along the third as it does at best, so the coefficient there is of little use."]}, "run_times": {"this_property": ["r²SCAN+SOC single point with band energies, 3 runs (38 atoms, 16 k-points): from 55 s (bands at 14 k-points) to 5.6 min (bands at 92 k-points) on 16 vCPUs, summing to 10 min.", "r²SCAN+SOC single point with band energies, 7 runs (38 atoms, 16 k-points): from 6.0 min to 17 min (both of those: bands at 125 k-points) on 16 vCPUs (Intel Xeon), summing to 61 min.", "BoltzTraP2, band interpolation and Boltzmann transport, 3 runs (38 atoms, 68 bands): from 33 s (484 irreducible k-points) to 2.4 min (964 irreducible k-points) on 4 vCPUs (AMD EPYC), summing to 5.2 min.", "Together these used 19 vCPU-hours."]}}